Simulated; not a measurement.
{"material": "amorphous Sc₀.₅Ti₀.₅O₁.₂₇N₀.₃₂ on monolayer WS₂", "family": "amorphous insulators on monolayer channels", "design": {"channel": "WS2", "host": "Ti", "guest": "Sc", "share": 0.5, "nitrogen": 0.2}, "what": "one cell of amorphous Sc₀.₅Ti₀.₅O₁.₂₇N₀.₃₂", "formula": "Sc21Ti21N13O54", "method": "Quenched from the melt with the learned potential PET-MAD, which also gave the vibrations, and relaxed with its cell in r²SCAN (our DFT code). The gap with vibrations is from one snapshot, so its difference from the gap at rest is noisy. A gap is at Γ. It passes over one filled level for every 20 anions, and up to as many empty ones that are spread over fewer than ten atoms. The optical permittivity is from r²SCAN in VASP.", "check_against_measurements": {"summary": "This method failed its check, against 20 barriers for holes by photoemission on MoS₂ and WS₂ of one or more layers. A change of insulator was 1.31 eV off (root mean square), where 0.5 was allowed and predicting no change gives 1.28. The values were 1.0 eV off, and the worst, one each of TiO₂ and ZnO, 2.5 eV. Three changes of channel on silica were 0.95 eV off, against 0.57. Six conduction edges by internal photoemission were from 0.4 eV too low to 1.4 eV too high. These figures are from before hydrogen was tethered to the anions in the melt. The channel's gap, which the barrier for electrons subtracts, is unchecked, as are the density, the permittivity and the bonds.", "properties": {}}, "caveats": ["By our own rule, a cell is partly crystallised if its cations' strongest Bragg peak is over half a perfect crystal's. Glassy ones have 0.15 to 0.4 of it, and some lie between.", "The hybrid's gaps of these glasses can miss those of real films by about 2 eV either way. Silica's is 9.9 eV against a measured 8.9 (Afanas'ev and Stesmans, 2000)."], "quench_ps": 14.7, "partly_crystallised": false, "density_g_cm3": 3.638, "optical_permittivity_zz": 5.212, "gap_ev": {"r2scan": 2.888, "hse06": 3.896, "dielectric_dependent_pbe0": 4.157, "dielectric_dependent_pbe0_with_vibrations": 4.08}, "cations": {"Sc": {"anions_around": 6.19, "median_bond_angstrom": 2.137}, "Ti": {"anions_around": 5.333, "median_bond_angstrom": 1.961}}, "largest_force_left_ev_angstrom": 0.044, "structure_from_learned_potential": {"lattice_angstrom": [[11.128, 0.0, 0.0], [0.0, 11.128, 0.0], [0.0, 0.0, 11.128]], "sites_fractional": [["Sc", 0.843, 0.147, 0.32], ["N", 0.3106, 0.4886, 0.575], ["N", 0.9047, 0.8917, 0.6216], ["Sc", 0.4447, 0.4192, 0.1981], ["O", 0.4446, 0.7816, 0.1959], ["N", 0.4777, 0.0033, 0.269], ["O", 0.7427, 0.113, 0.7513], ["O", 0.827, 0.1187, 0.5116], ["O", 0.7536, 0.0174, 0.2094], ["O", 0.1193, 0.6363, 0.4773], ["Ti", 0.6317, 0.1533, 0.1874], ["O", 0.0075, 0.1773, 0.1465], ["O", 0.9888, 0.7865, 0.3551], ["N", 0.4832, 0.7131, 0.4391], ["O", 0.7732, 0.7, 0.5258], ["Sc", 0.7638, 0.6933, 0.8969], ["Ti", 0.5163, 0.5639, 0.793], ["O", 0.7602, 0.3466, 0.6044], ["Sc", 0.2931, 0.9298, 0.8503], ["Ti", 0.277, 0.4807, 0.9804], ["O", 0.2603, 0.1667, 0.1099], ["Sc", 0.0251, 0.8088, 0.0182], ["Sc", 0.2707, 0.7776, 0.1136], ["Ti", 0.9763, 0.4384, 0.4003], ["Ti", 0.4699, 0.5572, 0.5529], ["O", 0.6539, 0.1873, 0.3638], ["O", 0.5748, 0.5465, 0.2152], ["O", 0.0042, 0.5293, 0.2675], ["Ti", 0.7558, 0.9568, 0.0372], ["Ti", 0.3645, 0.1462, 0.2699], ["O", 0.9269, 0.659, 0.9641], ["O", 0.1279, 0.3822, 0.4405], ["O", 0.4933, 0.2418, 0.179], ["Sc", 0.116, 0.0769, 0.0196], ["Sc", 0.8925, 0.2498, 0.0285], ["O", 0.8835, 0.8707, 0.1164], ["Ti", 0.7759, 0.5269, 0.6048], ["O", 0.4628, 0.4226, 0.4083], ["N", 0.2112, 0.1082, 0.3394], ["O", 0.3876, 0.9434, 0.5015], ["Ti", 0.2696, 0.0849, 0.5003], ["Sc", 0.3913, 0.3075, 0.6966], ["O", 0.6073, 0.6038, 0.9331], ["O", 0.918, 0.4197, 0.9803], ["Sc", 0.1448, 0.2717, 0.2159], ["Sc", 0.8998, 0.9997, 0.811], ["Ti", 0.7457, 0.8611, 0.5573], ["Ti", 0.2182, 0.6765, 0.801], ["O", 0.9082, 0.307, 0.3495], ["Sc", 0.6043, 0.3271, 0.4947], ["N", 0.4584, 0.9558, 0.7769], ["O", 0.7878, 0.8734, 0.8852], ["Ti", 0.1242, 0.6604, 0.3047], ["Ti", 0.2915, 0.4393, 0.409], ["Sc", 0.116, 0.9465, 0.3118], ["O", 0.3565, 0.6024, 0.0701], ["Sc", 0.6419, 0.6431, 0.3617], ["O", 0.4102, 0.1663, 0.4294], ["O", 0.3488, 0.572, 0.8344], ["O", 0.4822, 0.1993, 0.8205], ["O", 0.0775, 0.6406, 0.7113], ["O", 0.288, 0.7982, 0.7126], ["N", 0.9312, 0.5183, 0.5418], ["O", 0.0431, 0.9489, 0.9013], ["O", 0.3687, 0.9234, 0.0226], ["N", 0.1111, 0.6907, 0.1412], ["O", 0.2503, 0.1936, 0.6278], ["N", 0.6078, 0.9415, 0.6088], ["O", 0.1379, 0.9744, 0.5167], ["O", 0.2062, 0.7778, 0.9301], ["O", 0.6279, 0.8244, 0.0597], ["Ti", 0.9783, 0.0198, 0.5444], ["N", 0.5121, 0.6818, 0.6812], ["O", 0.2362, 0.0995, 0.8738], ["Ti", 0.5702, 0.0786, 0.7325], ["Ti", 0.1219, 0.2301, 0.7744], ["O", 0.8341, 0.083, 0.9696], ["O", 0.6486, 0.5103, 0.4816], ["O", 0.1353, 0.9293, 0.1295], ["Ti", 0.4049, 0.8311, 0.36], ["O", 0.0343, 0.2091, 0.9078], ["O", 0.1344, 0.5493, 0.9149], ["O", 0.9544, 0.0115, 0.3615], ["O", 0.3073, 0.3226, 0.2804], ["O", 0.4084, 0.3828, 0.0201], ["O", 0.2431, 0.8053, 0.3166], ["O", 0.5464, 0.1808, 0.5993], ["Sc", 0.5597, 0.0482, 0.4521], ["Sc", 0.9742, 0.7117, 0.5447], ["O", 0.1672, 0.4118, 0.0954], ["N", 0.8002, 0.5789, 0.7584], ["Ti", 0.8331, 0.2034, 0.647], ["N", 0.5243, 0.4418, 0.6757], ["Sc", 0.3638, 0.2156, 0.9571], ["O", 0.2694, 0.5602, 0.3066], ["Sc", 0.0264, 0.5342, 0.0806], ["Sc", 0.9645, 0.5162, 0.8287], ["Ti", 0.5024, 0.9285, 0.1133], ["Sc", 0.5348, 0.6589, 0.0876], ["N", 0.9893, 0.1328, 0.6794], ["O", 0.7533, 0.2481, 0.151], ["O", 0.271, 0.3287, 0.8395], ["O", 0.7651, 0.7221, 0.2614], ["Sc", 0.1263, 0.4947, 0.6015], ["O", 0.5984, 0.0551, 0.0459], ["O", 0.0564, 0.3773, 0.7295], ["Ti", 0.8428, 0.8567, 0.2825], ["Ti", 0.46, 0.8487, 0.648], ["O", 0.7253, 0.9114, 0.4048]]}, "structure_after_r2scan": {"lattice_angstrom": [[11.01, 0.159, -0.051], [0.159, 10.984, -0.11], [-0.051, -0.11, 11.31]], "sites_fractional": [["Sc", 0.8373, 0.1501, 0.3258], ["N", 0.3031, 0.5016, 0.5841], ["N", 0.9094, 0.8785, 0.6083], ["Sc", 0.4141, 0.4444, 0.1942], ["O", 0.4479, 0.7872, 0.1963], ["N", 0.4783, 0.0135, 0.2694], ["O", 0.7491, 0.117, 0.7514], ["O", 0.8299, 0.1166, 0.515], ["O", 0.7491, 0.0139, 0.2129], ["O", 0.1185, 0.5941, 0.4551], ["Ti", 0.6216, 0.1625, 0.1968], ["O", 0.0126, 0.189, 0.1428], ["O", 0.9861, 0.7696, 0.352], ["N", 0.4774, 0.7148, 0.4407], ["O", 0.7744, 0.6916, 0.5148], ["Sc", 0.7625, 0.7039, 0.894], ["Ti", 0.5326, 0.5658, 0.7901], ["O", 0.7581, 0.3465, 0.6059], ["Sc", 0.2857, 0.9286, 0.851], ["Ti", 0.2907, 0.4748, 0.9568], ["O", 0.2667, 0.1732, 0.1122], ["Sc", 0.0228, 0.8118, 0.0139], ["Sc", 0.2751, 0.7722, 0.1063], ["Ti", 0.99, 0.436, 0.4005], ["Ti", 0.463, 0.5565, 0.5571], ["O", 0.6519, 0.1871, 0.3728], ["O", 0.5654, 0.5439, 0.2209], ["O", 0.0352, 0.4895, 0.2496], ["Ti", 0.7524, 0.9589, 0.0447], ["Ti", 0.3598, 0.1581, 0.2766], ["O", 0.9283, 0.6591, 0.9561], ["O", 0.1324, 0.3627, 0.4561], ["O", 0.4893, 0.2599, 0.1979], ["Sc", 0.1227, 0.0819, 0.027], ["Sc", 0.8837, 0.2547, 0.0352], ["O", 0.8823, 0.8664, 0.1205], ["Ti", 0.7734, 0.526, 0.6013], ["O", 0.4488, 0.4305, 0.4244], ["N", 0.2101, 0.1084, 0.339], ["O", 0.3882, 0.9471, 0.4995], ["Ti", 0.2679, 0.089, 0.4986], ["Sc", 0.3953, 0.3024, 0.7001], ["O", 0.6137, 0.6071, 0.9351], ["O", 0.9207, 0.4192, 0.9761], ["Sc", 0.1435, 0.2969, 0.2045], ["Sc", 0.9079, 0.0214, 0.8305], ["Ti", 0.7463, 0.8542, 0.5547], ["Ti", 0.2202, 0.6734, 0.7928], ["O", 0.9073, 0.3077, 0.3641], ["Sc", 0.5972, 0.3275, 0.4982], ["N", 0.4532, 0.9595, 0.7741], ["O", 0.8032, 0.8812, 0.8927], ["Ti", 0.1273, 0.659, 0.2942], ["Ti", 0.2766, 0.4566, 0.4159], ["Sc", 0.1154, 0.9509, 0.3074], ["O", 0.369, 0.6032, 0.0655], ["Sc", 0.6356, 0.6369, 0.3621], ["O", 0.406, 0.1733, 0.4368], ["O", 0.3598, 0.5757, 0.8309], ["O", 0.4887, 0.1998, 0.8225], ["O", 0.0776, 0.6371, 0.6997], ["O", 0.2844, 0.8, 0.711], ["N", 0.9316, 0.5104, 0.5429], ["O", 0.0569, 0.9492, 0.9034], ["O", 0.363, 0.9262, 0.0223], ["N", 0.1101, 0.6887, 0.1363], ["O", 0.2476, 0.1929, 0.635], ["N", 0.6088, 0.9394, 0.6129], ["O", 0.1397, 0.9721, 0.5082], ["O", 0.21, 0.7712, 0.9265], ["O", 0.6272, 0.8316, 0.0522], ["Ti", 0.9785, 0.01, 0.5416], ["N", 0.5187, 0.6851, 0.6826], ["O", 0.2361, 0.108, 0.8759], ["Ti", 0.5749, 0.0768, 0.7327], ["Ti", 0.1158, 0.2143, 0.7746], ["O", 0.8231, 0.0902, 0.981], ["O", 0.6443, 0.5066, 0.4816], ["O", 0.1334, 0.9301, 0.1284], ["Ti", 0.4018, 0.8322, 0.3587], ["O", 0.0158, 0.1899, 0.9029], ["O", 0.1383, 0.5465, 0.9019], ["O", 0.9485, 0.0038, 0.3596], ["O", 0.2966, 0.3332, 0.2905], ["O", 0.4198, 0.3803, 0.0184], ["O", 0.2391, 0.8017, 0.3142], ["O", 0.5448, 0.1792, 0.604], ["Sc", 0.5596, 0.0467, 0.4545], ["Sc", 0.9797, 0.6989, 0.5362], ["O", 0.1882, 0.4149, 0.0793], ["N", 0.7915, 0.5836, 0.7543], ["Ti", 0.8373, 0.2044, 0.6477], ["N", 0.5256, 0.4394, 0.674], ["Sc", 0.3735, 0.2134, 0.9599], ["O", 0.2829, 0.5645, 0.2935], ["Sc", 0.0376, 0.5306, 0.0684], ["Sc", 0.9594, 0.5167, 0.8276], ["Ti", 0.4978, 0.9358, 0.1147], ["Sc", 0.5465, 0.6592, 0.0915], ["N", 0.9955, 0.1236, 0.6799], ["O", 0.754, 0.2482, 0.1673], ["O", 0.2806, 0.3349, 0.8422], ["O", 0.747, 0.7256, 0.2565], ["Sc", 0.1219, 0.4733, 0.6133], ["O", 0.5879, 0.0662, 0.0536], ["O", 0.0469, 0.3666, 0.7378], ["Ti", 0.8358, 0.8551, 0.282], ["Ti", 0.4581, 0.8511, 0.6472], ["O", 0.7201, 0.9139, 0.4084]]}, "run_times": ["r²SCAN and HSE06 on the channel in our DFT code, 2 runs (3 to 12 atoms): 22 to 28 s each on 16 vCPUs (AMD EPYC, Intel Xeon).", "melt, quench and vibrations of the glass with PET-MAD, 6 runs (109 atoms): 969 to 2,517 s each on 4 vCPUs (AMD EPYC, Intel Xeon).", "r²SCAN relaxation of the glass in our DFT code, 6 runs (109 atoms): 212 to 484 s each on 16 vCPUs (AMD EPYC).", "levels of the glass in our DFT code, once with HSE06 and twice with dielectric-dependent PBE0, 6 runs (109 atoms): 294 to 658 s each on 16 vCPUs (AMD EPYC, Intel Xeon).", "melt and quench of the film with PET-MAD, 16 runs (131 atoms): 797 to 1,098 s each on 4 vCPUs (Intel Xeon).", "relaxation of the sheet on the film with PET-MAD and D3, 16 runs (167 atoms): 340 to 648 s each on 4 vCPUs (AMD EPYC, Intel Xeon).", "r²SCAN+rVV10 relaxation of the stack in our DFT code, 16 runs (167 atoms): 54 to 185 s each on 16 vCPUs (AMD EPYC, Intel Xeon)."]}